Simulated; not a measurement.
{"material": "ZrNi on Ge(111)", "family": "metallic compounds on silicon and germanium", "design": {"semiconductor": "Ge", "face": "(111)", "contact": "ZrNi"}, "name": "ZrNi on Ge(111)", "semiconductor": "Ge", "semiconductor_face": "(111)", "contact": "ZrNi", "contact_structure": "relaxed from COD 2310219", "contact_space_group": "Cmcm", "spin": "none, so any magnetic order is left out", "terminating_element": null, "segregated_element": null, "method": "Periodic cells of alternating semiconductor and contact, each with two interfaces and its own orientation of the contact, which takes the strain. The learned potential PET-MAD chose each cell's endings and arrangement. Our DFT code then relaxed all but the semiconductor's middle in r²SCAN (PAW, 480 eV). A barrier joins r²SCAN's Fermi level to the bulk's HSE06 band edges through the electrostatic potential in that middle, with spin–orbit coupling in the valence edge. It and the interface energy are means of the cell's two interfaces. The interface energy is against the bulk semiconductor and the strained contact, whose strain energy is the learned potential's, at the chemical potentials given, which are in the middle of any range that is left free, and against the pure element for any added atoms. That with no reservoir has each cell at the potentials that favour it least, of those that the two crystals allow. A relaxation has settled once its forces are under 0.12 eV/Å and the next step promises under 0.03 eV, or once they are under 0.35 eV/Å and two steps have gained under 0.03 eV.", "check_against_measurements": {"summary": "This method failed its comparison with measurements on such contacts. Against published barriers of 12 compound contacts on Si and Ge, half of them sputtered nitrides and most with one reading, it was 0.30 eV off (root mean square). The difference between two contacts was 0.36 eV off, which is worse than the 0.26 eV of predicting none, and had the right sign in only 7 of 18 pairs that differ by 0.2 eV or more. Three of the nitrides, including the worst miss, had an amorphous layer at the interface, which the calculation lacks, but it fails without them too. SiGe and interface energies are unchecked. So these values are this method's, and aren't known to be a real contact's.", "properties": {}}, "known_limit": "In the comparison with measurements, six of the seven contacts on Ge whose electron barriers were calculated under 0.35 eV measure 0.49 to 0.60 eV. So a low calculated electron barrier on Ge, or a high one for holes, is probably not a real contact's.", "notes": ["every interface is clean and at 0 K; the search lets the outer 3 to 4 Å of each crystal mix, which for a reactive metal can take up most or all of the contact, as that may be only 11 Å thick", "the search is short and can miss the lowest arrangement, and the barriers have no image lowering or band bending", "the k-mesh is shifted to leave out the zone's centre, so states at a band's very edge aren't sampled; a negative barrier means that the Fermi level lies in the band, and its size is rough", "VASP supplied the band edges' small steps from the k-mesh to the true extrema, and the spin–orbit shift"], "caution": "Some of these results are doubtful; see the notes after them.", "electron_barrier_eV": 0.39, "hole_barrier_eV": 0.26, "hse06_band_gap_eV": 0.65, "interface_energy_J_per_m2": -0.38, "interface_energy_with_no_reservoir_J_per_m2": -0.03, "values_are": "means over the cells", "cells_without_a_result": 0, "barrier_standard_error_eV": 0.13, "barrier_standard_error_is": "from the difference between a cell's two interfaces", "chemical_potentials_against_the_elements_eV": {"Ge": 0.0, "Zr": -0.46, "Ni": -0.46}, "cells": [{"contact_face": "(111)", "contact_strains_percent": [4.8, -0.9], "area_angstrom2": 55.8, "formula": "Ge64Ni22Zr28", "electron_barrier_eV": 0.48, "hole_barrier_eV": 0.18, "interface_energy_J_per_m2": -0.41, "depth_of_the_deepest_atom_whose_bonding_differs_from_the_bulks_angstrom": 4.1, "k_mesh": [4, 4, 1], "largest_force_eV_per_angstrom": 0.093, "relaxation_settled": true, "thickest_mixed_layer_angstrom": 3.9, "contact_atoms": 50, "contact_atoms_over_3.6_angstrom_from_the_semiconductors": 20, "structure_from_the_learned_potential": {"lattice_angstrom": [[0.0, 6.951, 0.0], [-8.027, 0.0, 0.0], [0.438, -3.429, 40.402]], "species": ["Zr", "Zr", "Zr", "Zr", "Ni", "Ni", "Ni", "Ni", "Ni", "Ni", "Ge", "Ge", "Zr", "Zr", "Zr", "Zr", "Ge", "Ge", "Zr", "Zr", "Ge", "Ge", "Ge", "Ge", "Ge", "Ge", "Ge", "Ge", "Ge", "Ge", "Ge", "Ge", "Ge", "Ge", "Ge", "Ge", "Ge", "Ge", "Ge", "Ge", "Ge", "Ge", "Ge", "Ge", "Ge", "Ge", "Ge", "Ge", "Ge", "Ge", "Ge", "Ge", "Ge", "Ge", "Ge", "Ge", "Ge", "Ge", "Ge", "Ge", "Ge", "Ge", "Ge", "Ge", "Ge", "Ge", "Ge", "Ge", "Ge", "Ge", "Ge", "Ge", "Zr", "Ge", "Ge", "Ni", "Ge", "Ge", "Zr", "Ge", "Ge", "Ge", "Zr", "Zr", "Zr", "Zr", "Ge", "Ni", "Ni", "Ni", "Ni", "Ni", "Zr", "Zr", "Ni", "Ni", "Zr", "Zr", "Ni", "Ni", "Zr", "Zr", "Zr", "Zr", "Ni", "Ni", "Ni", "Ni", "Zr", "Zr", "Zr", "Zr", "Ni", "Ni"], "cartesian_positions_angstrom": [[-6.638, 7.127, -16.748], [-2.621, 3.643, -16.759], [-3.206, 6.976, -16.345], [-7.218, 3.501, -16.334], [-4.932, 2.229, -16.097], [-0.923, 5.693, -16.087], [-5.037, 5.068, -15.871], [-1.013, 1.577, -15.845], [-2.95, 4.999, -14.517], [-6.982, 1.536, -14.489], [-3.014, 2.153, -14.379], [-7.019, 5.636, -14.372], [-5.3, 3.605, -13.665], [-1.301, 7.025, -13.684], [-4.762, 7.101, -13.676], [-0.762, 3.601, -13.705], [-3.317, 5.145, -12.194], [-6.738, 1.676, -12.163], [-6.996, 5.895, -11.561], [-3.017, 2.426, -11.558], [-0.854, 0.863, -11.062], [-1.154, 4.36, -11.078], [-5.56, 3.569, -10.94], [-4.467, 7.063, -10.958], [-7.974, 6.935, -8.774], [-2.046, 3.458, -8.781], [-6.012, 3.491, -8.561], [-4.009, 0.014, -8.573], [-1.944, 1.159, -7.816], [-0.054, 4.634, -7.814], [-3.986, 4.634, -7.777], [-6.034, 1.158, -7.777], [-6.02, 1.158, -5.325], [0.0, 4.634, -5.325], [-2.007, 1.158, -5.325], [-4.013, 4.634, -5.325], [-4.013, 2.317, -4.506], [-6.02, 5.793, -4.506], [0.0, 2.317, -4.506], [-2.007, 5.793, -4.506], [-4.013, 2.317, -2.048], [-6.02, 5.793, -2.048], [0.0, 2.317, -2.048], [-2.007, 5.793, -2.048], [-2.007, 3.476, -1.229], [-4.013, 6.951, -1.229], [-6.02, 3.476, -1.229], [0.0, 6.951, -1.229], [-2.007, 3.476, 1.229], [-4.013, 6.951, 1.229], [-6.02, 3.476, 1.229], [0.0, 6.951, 1.229], [0.0, 4.634, 2.048], [-2.007, 1.158, 2.048], [-4.013, 4.634, 2.048], [-6.02, 1.158, 2.048], [0.0, 4.634, 4.506], [-2.007, 1.158, 4.506], [-4.013, 4.634, 4.506], [-6.02, 1.158, 4.506], [-6.02, 5.793, 5.325], [0.0, 2.317, 5.325], [-2.007, 5.793, 5.325], [-4.013, 2.317, 5.325], [-0.008, 2.268, 7.755], [-6.066, 5.811, 7.785], [-3.978, 2.244, 7.798], [-2.002, 5.864, 7.801], [-5.993, 3.444, 8.451], [-1.989, 3.483, 8.617], [-4.107, 6.926, 8.792], [-7.98, 0.043, 8.87], [-1.999, 5.767, 10.633], [-6.289, 3.119, 10.857], [-0.925, 3.348, 10.976], [-4.355, 0.046, 11.136], [-6.145, 5.528, 11.361], [-2.382, 1.342, 11.512], [-7.714, 0.965, 11.704], [-3.916, 5.195, 12.625], [-4.485, 1.77, 12.681], [-0.191, 5.396, 12.812], [-2.171, 3.36, 13.625], [-5.979, 3.569, 13.949], [-6.025, 6.8, 14.083], [-2.1, 6.91, 14.102], [-0.038, 1.816, 14.568], [-4.131, 5.307, 14.959], [-0.104, 4.667, 14.96], [-4.029, 1.405, 14.971], [-6.188, 1.878, 16.189], [-2.093, 5.307, 16.279], [-3.881, 3.343, 16.603], [-7.888, 6.734, 16.639], [-6.153, 4.651, 16.572], [-2.17, 1.104, 16.686], [-4.479, 6.786, 17.082], [-0.457, 3.253, 17.079], [-4.475, 4.423, 18.849], [-0.459, 0.937, 18.837], [-2.027, 5.664, 18.842], [-6.044, 2.192, 18.825], [-2.717, 2.138, 19.366], [-6.73, 5.595, 19.389], [-0.418, 3.431, 19.707], [-4.439, -0.03, 19.705], [-6.191, 3.518, 21.051], [-2.181, 0.05, 21.046], [-3.891, 4.82, 21.354], [-7.901, 1.341, 21.351], [-4.596, 1.328, 21.904], [-0.585, 4.799, 21.911], [-2.118, 2.539, 21.843], [-6.133, 6.013, 21.858]]}, "structure_relaxed_in_r2scan": {"lattice_angstrom": [[0.0, 6.951, 0.0], [-8.027, 0.0, 0.0], [0.452, -3.377, 40.418]], "species": ["Zr", "Zr", "Zr", "Zr", "Ni", "Ni", "Ni", "Ni", "Ni", "Ni", "Ge", "Ge", "Zr", "Zr", "Zr", "Zr", "Ge", "Ge", "Zr", "Zr", "Ge", "Ge", "Ge", "Ge", "Ge", "Ge", "Ge", "Ge", "Ge", "Ge", "Ge", "Ge", "Ge", "Ge", "Ge", "Ge", "Ge", "Ge", "Ge", "Ge", "Ge", "Ge", "Ge", "Ge", "Ge", "Ge", "Ge", "Ge", "Ge", "Ge", "Ge", "Ge", "Ge", "Ge", "Ge", "Ge", "Ge", "Ge", "Ge", "Ge", "Ge", "Ge", "Ge", "Ge", "Ge", "Ge", "Ge", "Ge", "Ge", "Ge", "Ge", "Ge", "Zr", "Ge", "Ge", "Ni", "Ge", "Ge", "Zr", "Ge", "Ge", "Ge", "Zr", "Zr", "Zr", "Zr", "Ge", "Ni", "Ni", "Ni", "Ni", "Ni", "Zr", "Zr", "Ni", "Ni", "Zr", "Zr", "Ni", "Ni", "Zr", "Zr", "Zr", "Zr", "Ni", "Ni", "Ni", "Ni", "Zr", "Zr", "Zr", "Zr", "Ni", "Ni"], "cartesian_positions_angstrom": [[-6.635, 7.129, -16.725], [-2.619, 3.632, -16.73], [-3.226, 6.966, -16.339], [-7.256, 3.497, -16.322], [-4.939, 2.264, -16.174], [-0.925, 5.722, -16.145], [-5.044, 5.074, -15.884], [-1.028, 1.578, -15.864], [-2.925, 5.071, -14.564], [-6.984, 1.599, -14.558], [-3.047, 2.086, -14.376], [-7.038, 5.561, -14.363], [-5.271, 3.567, -13.68], [-1.257, 7.014, -13.685], [-4.822, 7.078, -13.662], [-0.816, 3.561, -13.638], [-3.264, 5.089, -12.257], [-6.836, 1.647, -12.242], [-7.004, 5.866, -11.547], [-3.081, 2.348, -11.564], [-0.853, 0.884, -11.051], [-1.207, 4.344, -11.018], [-5.588, 3.521, -10.965], [-4.462, 6.934, -10.961], [-7.964, 6.958, -8.751], [-2.014, 3.505, -8.718], [-6.021, 3.491, -8.567], [-3.981, 0.028, -8.574], [-1.927, 1.167, -7.816], [-0.032, 4.652, -7.795], [-3.995, 4.644, -7.779], [-6.014, 1.16, -7.772], [-6.02, 1.158, -5.325], [0.0, 4.634, -5.325], [-2.007, 1.158, -5.325], [-4.013, 4.634, -5.325], [-4.013, 2.317, -4.506], [-6.02, 5.793, -4.506], [0.0, 2.317, -4.506], [-2.007, 5.793, -4.506], [-4.013, 2.317, -2.048], [-6.02, 5.793, -2.048], [0.0, 2.317, -2.048], [-2.007, 5.793, -2.048], [-2.007, 3.476, -1.229], [-4.013, 6.951, -1.229], [-6.02, 3.476, -1.229], [0.0, 6.951, -1.229], [-2.007, 3.476, 1.229], [-4.013, 6.951, 1.229], [-6.02, 3.476, 1.229], [0.0, 6.951, 1.229], [0.0, 4.634, 2.048], [-2.007, 1.158, 2.048], [-4.013, 4.634, 2.048], [-6.02, 1.158, 2.048], [0.0, 4.634, 4.506], [-2.007, 1.158, 4.506], [-4.013, 4.634, 4.506], [-6.02, 1.158, 4.506], [-6.02, 5.793, 5.325], [0.0, 2.317, 5.325], [-2.007, 5.793, 5.325], [-4.013, 2.317, 5.325], [-0.007, 2.272, 7.743], [-6.058, 5.819, 7.78], [-3.978, 2.253, 7.801], [-1.987, 5.872, 7.799], [-6.008, 3.45, 8.452], [-1.977, 3.47, 8.602], [-4.095, 6.927, 8.784], [-7.968, 0.049, 8.867], [-1.981, 5.782, 10.638], [-6.375, 3.196, 10.868], [-0.966, 3.347, 10.963], [-4.308, 0.015, 11.124], [-6.147, 5.584, 11.341], [-2.353, 1.331, 11.603], [-7.661, 0.97, 11.718], [-3.923, 5.166, 12.609], [-4.501, 1.755, 12.67], [-0.172, 5.431, 12.836], [-2.208, 3.339, 13.65], [-5.966, 3.541, 13.927], [-6.025, 6.813, 14.129], [-2.105, 6.852, 14.159], [-0.034, 1.823, 14.557], [-4.145, 5.214, 14.95], [-0.088, 4.652, 14.967], [-4.016, 1.401, 14.99], [-6.191, 1.869, 16.195], [-2.103, 5.294, 16.302], [-3.876, 3.309, 16.611], [-7.883, 6.725, 16.656], [-6.17, 4.623, 16.646], [-2.176, 1.084, 16.753], [-4.493, 6.736, 17.05], [-0.513, 3.229, 17.06], [-4.473, 4.423, 18.862], [-0.46, 0.931, 18.846], [-2.046, 5.658, 18.86], [-6.072, 2.2, 18.797], [-2.733, 2.151, 19.363], [-6.726, 5.59, 19.381], [-0.405, 3.445, 19.71], [-4.437, -0.006, 19.708], [-6.19, 3.535, 21.063], [-2.187, 0.078, 21.069], [-3.891, 4.88, 21.381], [-7.9, 1.372, 21.343], [-4.579, 1.358, 21.93], [-0.565, 4.815, 21.93], [-2.109, 2.57, 21.854], [-6.135, 6.03, 21.884]]}}, {"contact_face": "(130)", "contact_strains_percent": [-0.6, -0.9], "area_angstrom2": 55.8, "formula": "Ge56Ni20Zr23", "electron_barrier_eV": 0.71, "hole_barrier_eV": -0.05, "interface_energy_J_per_m2": -0.41, "rough_electron_barriers_at_the_semiconductors_upper_and_lower_faces_from_the_field_in_its_middle_eV": [0.95, 0.46], "depth_of_the_deepest_atom_whose_bonding_differs_from_the_bulks_angstrom": 4.2, "k_mesh": [4, 4, 1], "largest_force_eV_per_angstrom": 0.102, "relaxation_settled": true, "thickest_mixed_layer_angstrom": 2.4, "contact_atoms": 43, "contact_atoms_over_3.6_angstrom_from_the_semiconductors": 20, "structure_from_the_learned_potential": {"lattice_angstrom": [[8.027, 0.0, 0.0], [-4.013, 6.951, 0.0], [3.321, -1.949, 35.171]], "species": ["Ni", "Ni", "Zr", "Zr", "Zr", "Zr", "Ni", "Ni", "Ni", "Ge", "Ge", "Ni", "Zr", "Zr", "Ge", "Ge", "Zr", "Ge", "Ge", "Ge", "Ge", "Ge", "Ge", "Ge", "Ge", "Ge", "Ge", "Ge", "Ge", "Ge", "Ge", "Ge", "Ge", "Ge", "Ge", "Ge", "Ge", "Ge", "Ge", "Ge", "Ge", "Ge", "Ge", "Ge", "Ge", "Ge", "Ge", "Ge", "Ge", "Ge", "Ge", "Ge", "Ge", "Ge", "Ge", "Ge", "Ge", "Ge", "Ge", "Ge", "Ge", "Ge", "Ge", "Zr", "Zr", "Ge", "Ge", "Ge", "Ge", "Zr", "Zr", "Ge", "Ge", "Ni", "Ni", "Ni", "Ni", "Zr", "Zr", "Zr", "Zr", "Ni", "Ni", "Ni", "Ni", "Zr", "Zr", "Zr", "Zr", "Ni", "Ni", "Ni", "Ni", "Zr", "Zr", "Zr", "Zr", "Ni", "Ni"], "cartesian_positions_angstrom": [[1.061, 6.353, -14.667], [-0.756, 2.767, -14.458], [4.858, 4.16, -14.231], [2.76, 0.735, -14.23], [1.588, 3.925, -13.844], [7.442, 0.161, -13.843], [-0.782, 5.108, -13.564], [5.227, 1.621, -13.564], [0.854, 1.841, -12.471], [3.664, 2.567, -12.062], [-2.384, 5.976, -12.06], [3.34, 5.032, -12.042], [0.648, 6.586, -11.747], [-1.34, 3.097, -11.743], [7.29, 0.344, -10.991], [1.354, 3.955, -10.988], [1.978, 1.178, -10.361], [-1.95, 3.449, -8.904], [0.116, 6.889, -8.83], [1.98, 3.55, -8.568], [3.943, 6.946, -8.57], [4.112, 4.584, -7.85], [5.975, 1.236, -7.78], [-0.086, 4.644, -7.778], [2.079, 1.126, -7.716], [2.007, 1.158, -5.325], [0.0, 4.634, -5.325], [6.02, 1.158, -5.325], [4.013, 4.634, -5.325], [4.013, 2.317, -4.506], [2.007, 5.793, -4.506], [0.0, 2.317, -4.506], [-2.007, 5.793, -4.506], [4.013, 2.317, -2.048], [2.007, 5.793, -2.048], [0.0, 2.317, -2.048], [-2.007, 5.793, -2.048], [-2.007, 3.476, -1.229], [-4.013, 6.951, -1.229], [2.007, 3.476, -1.229], [0.0, 6.951, -1.229], [6.02, 3.476, 1.229], [4.013, 6.951, 1.229], [2.007, 3.476, 1.229], [0.0, 6.951, 1.229], [0.0, 4.634, 2.048], [2.007, 1.158, 2.048], [4.013, 4.634, 2.048], [6.02, 1.158, 2.048], [0.0, 4.634, 4.506], [2.007, 1.158, 4.506], [4.013, 4.634, 4.506], [6.02, 1.158, 4.506], [2.007, 5.793, 5.325], [4.013, 2.317, 5.325], [-2.007, 5.793, 5.325], [0.0, 2.317, 5.325], [1.888, 5.848, 7.787], [-0.12, 2.373, 7.788], [-1.916, 5.739, 7.825], [4.104, 2.265, 7.825], [2.097, 3.405, 8.604], [4.105, 6.881, 8.604], [-0.11, 4.684, 9.625], [5.907, 1.206, 9.622], [5.007, 4.051, 9.748], [3.001, 0.573, 9.754], [0.208, 2.181, 11.02], [2.216, 5.657, 11.018], [-3.129, 6.426, 11.539], [2.892, 2.952, 11.539], [-1.924, 3.414, 12.046], [0.083, 6.886, 12.049], [6.423, 0.91, 12.218], [0.41, 4.38, 12.223], [4.481, 4.352, 13.472], [2.467, 0.879, 13.463], [0.19, 2.188, 13.839], [2.205, 5.67, 13.836], [4.851, 1.819, 14.216], [-1.165, 5.295, 14.216], [2.523, 3.164, 14.49], [-3.491, 6.633, 14.502], [0.527, 6.634, 15.859], [-1.487, 3.16, 15.847], [4.189, 4.514, 16.169], [2.196, 1.037, 16.154], [6.871, 0.642, 16.578], [0.86, 4.136, 16.575], [-1.495, 5.49, 16.99], [4.519, 1.999, 16.995], [2.515, 5.483, 18.188], [0.48, 2.025, 18.112], [-1.864, 3.378, 18.546], [0.145, 6.85, 18.604], [-3.167, 6.505, 18.96], [2.803, 2.944, 18.96], [0.471, 4.325, 19.3], [6.508, 0.879, 19.301]]}, "structure_relaxed_in_r2scan": {"lattice_angstrom": [[8.027, 0.0, 0.0], [-4.013, 6.951, 0.0], [3.295, -1.929, 35.134]], "species": ["Ni", "Ni", "Zr", "Zr", "Zr", "Zr", "Ni", "Ni", "Ni", "Ge", "Ge", "Ni", "Zr", "Zr", "Ge", "Ge", "Zr", "Ge", "Ge", "Ge", "Ge", "Ge", "Ge", "Ge", "Ge", "Ge", "Ge", "Ge", "Ge", "Ge", "Ge", "Ge", "Ge", "Ge", "Ge", "Ge", "Ge", "Ge", "Ge", "Ge", "Ge", "Ge", "Ge", "Ge", "Ge", "Ge", "Ge", "Ge", "Ge", "Ge", "Ge", "Ge", "Ge", "Ge", "Ge", "Ge", "Ge", "Ge", "Ge", "Ge", "Ge", "Ge", "Ge", "Zr", "Zr", "Ge", "Ge", "Ge", "Ge", "Zr", "Zr", "Ge", "Ge", "Ni", "Ni", "Ni", "Ni", "Zr", "Zr", "Zr", "Zr", "Ni", "Ni", "Ni", "Ni", "Zr", "Zr", "Zr", "Zr", "Ni", "Ni", "Ni", "Ni", "Zr", "Zr", "Zr", "Zr", "Ni", "Ni"], "cartesian_positions_angstrom": [[1.051, 6.354, -14.705], [-0.748, 2.758, -14.492], [4.85, 4.16, -14.262], [2.762, 0.731, -14.248], [1.554, 3.926, -13.866], [7.418, 0.182, -13.866], [-0.786, 5.116, -13.537], [5.217, 1.613, -13.538], [0.954, 1.773, -12.504], [3.64, 2.619, -12.081], [-2.45, 5.98, -12.083], [3.27, 5.071, -12.074], [0.712, 6.549, -11.781], [-1.284, 3.068, -11.799], [7.342, 0.335, -10.985], [1.38, 3.913, -10.985], [2.034, 1.151, -10.39], [-1.933, 3.437, -8.96], [0.135, 6.877, -8.832], [1.975, 3.546, -8.563], [3.94, 6.951, -8.563], [4.13, 4.572, -7.863], [5.976, 1.246, -7.768], [-0.096, 4.634, -7.768], [2.093, 1.112, -7.726], [2.007, 1.158, -5.325], [0.0, 4.634, -5.325], [6.02, 1.158, -5.325], [4.013, 4.634, -5.325], [4.013, 2.317, -4.506], [2.007, 5.793, -4.506], [0.0, 2.317, -4.506], [-2.007, 5.793, -4.506], [4.013, 2.317, -2.048], [2.007, 5.793, -2.048], [0.0, 2.317, -2.048], [-2.007, 5.793, -2.048], [-2.007, 3.476, -1.229], [-4.013, 6.951, -1.229], [2.007, 3.476, -1.229], [0.0, 6.951, -1.229], [6.02, 3.476, 1.229], [4.013, 6.951, 1.229], [2.007, 3.476, 1.229], [0.0, 6.951, 1.229], [0.0, 4.634, 2.048], [2.007, 1.158, 2.048], [4.013, 4.634, 2.048], [6.02, 1.158, 2.048], [0.0, 4.634, 4.506], [2.007, 1.158, 4.506], [4.013, 4.634, 4.506], [6.02, 1.158, 4.506], [2.007, 5.793, 5.325], [4.013, 2.317, 5.325], [-2.007, 5.793, 5.325], [0.0, 2.317, 5.325], [1.806, 5.898, 7.789], [-0.196, 2.42, 7.789], [-1.914, 5.726, 7.823], [4.106, 2.252, 7.822], [2.096, 3.416, 8.597], [4.101, 6.889, 8.598], [-0.099, 4.674, 9.64], [5.923, 1.205, 9.638], [4.972, 4.068, 9.786], [2.956, 0.597, 9.782], [0.22, 2.174, 10.999], [2.219, 5.656, 10.988], [-3.133, 6.417, 11.55], [2.896, 2.957, 11.55], [-1.897, 3.397, 12.027], [0.104, 6.874, 12.022], [6.45, 0.895, 12.303], [0.436, 4.366, 12.308], [4.506, 4.333, 13.464], [2.484, 0.865, 13.443], [0.211, 2.175, 13.838], [2.237, 5.647, 13.82], [4.842, 1.818, 14.202], [-1.172, 5.298, 14.202], [2.521, 3.163, 14.49], [-3.494, 6.633, 14.496], [0.479, 6.658, 15.805], [-1.511, 3.172, 15.822], [4.169, 4.524, 16.157], [2.154, 1.059, 16.139], [6.825, 0.64, 16.54], [0.835, 4.171, 16.538], [-1.515, 5.511, 16.952], [4.492, 2.005, 16.956], [2.503, 5.488, 18.184], [0.417, 2.059, 18.076], [-1.913, 3.406, 18.505], [0.124, 6.861, 18.551], [-3.184, 6.541, 18.919], [2.762, 2.937, 18.92], [0.434, 4.349, 19.254], [6.468, 0.899, 19.254]]}}, {"contact_face": "(130)", "contact_strains_percent": [-0.6, -0.9], "area_angstrom2": 55.8, "formula": "Ge58Ni22Zr26", "electron_barrier_eV": 0.2, "hole_barrier_eV": 0.45, "interface_energy_J_per_m2": -0.28, "rough_electron_barriers_at_the_semiconductors_upper_and_lower_faces_from_the_field_in_its_middle_eV": [0.43, -0.03], "depth_of_the_deepest_atom_whose_bonding_differs_from_the_bulks_angstrom": 4.2, "k_mesh": [4, 4, 1], "largest_force_eV_per_angstrom": 0.115, "relaxation_settled": true, "thickest_mixed_layer_angstrom": 1.9, "contact_atoms": 48, "contact_atoms_over_3.6_angstrom_from_the_semiconductors": 26, "structure_from_the_learned_potential": {"lattice_angstrom": [[8.027, 0.0, 0.0], [-4.013, 6.951, 0.0], [1.963, 2.265, 37.527]], "species": ["Ni", "Ni", "Zr", "Zr", "Zr", "Zr", "Ni", "Ni", "Ni", "Ni", "Ge", "Ge", "Zr", "Zr", "Ge", "Ge", "Zr", "Zr", "Ge", "Ge", "Ge", "Ge", "Ge", "Ge", "Ge", "Ge", "Ge", "Ge", "Ge", "Ge", "Ge", "Ge", "Ge", "Ge", "Ge", "Ge", "Ge", "Ge", "Ge", "Ge", "Ge", "Ge", "Ge", "Ge", "Ge", "Ge", "Ge", "Ge", "Ge", "Ge", "Ge", "Ge", "Ge", "Ge", "Ge", "Ge", "Ge", "Ge", "Ge", "Ge", "Ge", "Ge", "Ge", "Ge", "Ge", "Ge", "Zr", "Zr", "Ge", "Ge", "Ge", "Ge", "Ge", "Ge", "Ni", "Ni", "Zr", "Zr", "Zr", "Zr", "Ni", "Ni", "Ni", "Ni", "Zr", "Zr", "Zr", "Zr", "Ni", "Ni", "Ni", "Ni", "Zr", "Zr", "Zr", "Zr", "Ni", "Ni", "Ni", "Ni", "Zr", "Zr", "Zr", "Zr", "Ni", "Ni"], "cartesian_positions_angstrom": [[6.03, 2.372, -14.6], [2.017, 2.362, -14.591], [2.02, 5.098, -14.259], [-1.995, 5.101, -14.257], [0.007, 0.805, -13.92], [4.028, 0.804, -13.921], [4.025, 3.472, -13.578], [0.011, 3.474, -13.581], [2.018, 0.18, -12.278], [6.032, 0.172, -12.272], [4.023, 5.272, -12.048], [0.012, 5.271, -12.049], [6.031, 2.875, -11.832], [2.017, 2.874, -11.831], [0.012, 1.115, -11.024], [4.027, 1.115, -11.025], [-1.994, 5.871, -10.139], [2.019, 5.867, -10.132], [6.02, 3.39, -8.955], [2.007, 3.388, -8.953], [0.012, 0.061, -8.541], [4.026, 0.061, -8.541], [0.003, 4.538, -7.868], [4.017, 4.538, -7.868], [6.032, 1.251, -7.751], [2.018, 1.25, -7.75], [2.007, 1.158, -5.325], [0.0, 4.634, -5.325], [6.02, 1.158, -5.325], [4.013, 4.634, -5.325], [4.013, 2.317, -4.506], [2.007, 5.793, -4.506], [0.0, 2.317, -4.506], [-2.007, 5.793, -4.506], [4.013, 2.317, -2.048], [2.007, 5.793, -2.048], [0.0, 2.317, -2.048], [-2.007, 5.793, -2.048], [-2.007, 3.476, -1.229], [-4.013, 6.951, -1.229], [2.007, 3.476, -1.229], [0.0, 6.951, -1.229], [6.02, 3.476, 1.229], [4.013, 6.951, 1.229], [2.007, 3.476, 1.229], [0.0, 6.951, 1.229], [0.0, 4.634, 2.048], [2.007, 1.158, 2.048], [4.013, 4.634, 2.048], [6.02, 1.158, 2.048], [0.0, 4.634, 4.506], [2.007, 1.158, 4.506], [4.013, 4.634, 4.506], [6.02, 1.158, 4.506], [2.007, 5.793, 5.325], [4.013, 2.317, 5.325], [-2.007, 5.793, 5.325], [0.0, 2.317, 5.325], [-2.09, 5.86, 7.716], [3.943, 2.336, 7.733], [2.018, 5.793, 7.85], [-0.029, 2.304, 7.851], [-2.034, 3.502, 8.7], [0.003, 6.932, 8.74], [1.952, 3.484, 8.78], [7.944, 0.042, 8.854], [-2.104, 5.9, 10.468], [4.092, 2.23, 10.506], [1.898, 3.483, 11.714], [0.025, 5.061, 11.895], [3.912, 4.954, 12.012], [6.026, 0.82, 12.04], [-1.998, 3.416, 12.122], [1.985, 1.027, 12.238], [-0.012, 0.067, 13.142], [3.986, 0.121, 13.136], [0.053, 2.644, 13.814], [3.906, 2.684, 13.868], [1.942, 5.369, 14.111], [-2.011, 5.359, 14.145], [6.004, 1.035, 14.497], [1.975, 0.962, 14.642], [-0.027, 4.517, 15.782], [3.981, 4.522, 15.804], [-0.074, 0.281, 16.108], [4.033, 0.297, 16.106], [6.002, 2.99, 16.521], [1.963, 2.982, 16.541], [1.972, 5.703, 16.906], [-2.031, 5.754, 16.854], [3.99, 2.245, 18.113], [-0.039, 2.234, 18.128], [-0.044, 4.96, 18.487], [3.999, 4.957, 18.486], [5.986, 0.707, 18.924], [1.98, 0.707, 18.908], [1.976, 3.424, 19.28], [5.989, 3.417, 19.289], [-0.034, 6.916, 20.493], [3.984, 6.922, 20.485], [-0.03, 2.683, 20.871], [3.982, 2.681, 20.871], [1.977, 5.38, 21.282], [-2.043, 5.385, 21.286], [1.974, 1.141, 21.629], [5.988, 1.135, 21.635]]}, "structure_relaxed_in_r2scan": {"lattice_angstrom": [[8.027, 0.0, 0.0], [-4.013, 6.951, 0.0], [1.943, 2.352, 37.49]], "species": ["Ni", "Ni", "Zr", "Zr", "Zr", "Zr", "Ni", "Ni", "Ni", "Ni", "Ge", "Ge", "Zr", "Zr", "Ge", "Ge", "Zr", "Zr", "Ge", "Ge", "Ge", "Ge", "Ge", "Ge", "Ge", "Ge", "Ge", "Ge", "Ge", "Ge", "Ge", "Ge", "Ge", "Ge", "Ge", "Ge", "Ge", "Ge", "Ge", "Ge", "Ge", "Ge", "Ge", "Ge", "Ge", "Ge", "Ge", "Ge", "Ge", "Ge", "Ge", "Ge", "Ge", "Ge", "Ge", "Ge", "Ge", "Ge", "Ge", "Ge", "Ge", "Ge", "Ge", "Ge", "Ge", "Ge", "Zr", "Zr", "Ge", "Ge", "Ge", "Ge", "Ge", "Ge", "Ni", "Ni", "Zr", "Zr", "Zr", "Zr", "Ni", "Ni", "Ni", "Ni", "Zr", "Zr", "Zr", "Zr", "Ni", "Ni", "Ni", "Ni", "Zr", "Zr", "Zr", "Zr", "Ni", "Ni", "Ni", "Ni", "Zr", "Zr", "Zr", "Zr", "Ni", "Ni"], "cartesian_positions_angstrom": [[6.044, 2.34, -14.623], [2.03, 2.321, -14.603], [2.018, 5.083, -14.208], [-2.007, 5.09, -14.2], [0.022, 0.812, -13.87], [4.05, 0.801, -13.878], [4.042, 3.43, -13.548], [0.027, 3.45, -13.569], [2.047, 0.223, -12.301], [6.057, 0.211, -12.29], [4.007, 5.23, -12.017], [-0.001, 5.239, -12.024], [6.045, 2.856, -11.812], [2.012, 2.859, -11.811], [0.036, 1.09, -10.976], [4.05, 1.105, -10.983], [-1.988, 5.858, -10.181], [2.021, 5.852, -10.172], [5.988, 3.366, -8.968], [1.973, 3.362, -8.965], [0.02, 0.08, -8.554], [4.034, 0.081, -8.557], [-0.028, 4.542, -7.873], [3.986, 4.541, -7.874], [6.037, 1.251, -7.746], [2.024, 1.248, -7.746], [2.007, 1.158, -5.325], [0.0, 4.634, -5.325], [6.02, 1.158, -5.325], [4.013, 4.634, -5.325], [4.013, 2.317, -4.506], [2.007, 5.793, -4.506], [0.0, 2.317, -4.506], [-2.007, 5.793, -4.506], [4.013, 2.317, -2.048], [2.007, 5.793, -2.048], [0.0, 2.317, -2.048], [-2.007, 5.793, -2.048], [-2.007, 3.476, -1.229], [-4.013, 6.951, -1.229], [2.007, 3.476, -1.229], [0.0, 6.951, -1.229], [6.02, 3.476, 1.229], [4.013, 6.951, 1.229], [2.007, 3.476, 1.229], [0.0, 6.951, 1.229], [0.0, 4.634, 2.048], [2.007, 1.158, 2.048], [4.013, 4.634, 2.048], [6.02, 1.158, 2.048], [0.0, 4.634, 4.506], [2.007, 1.158, 4.506], [4.013, 4.634, 4.506], [6.02, 1.158, 4.506], [2.007, 5.793, 5.325], [4.013, 2.317, 5.325], [-2.007, 5.793, 5.325], [0.0, 2.317, 5.325], [-2.102, 5.828, 7.713], [3.97, 2.298, 7.719], [2.018, 5.793, 7.852], [-0.018, 2.281, 7.836], [-2.039, 3.469, 8.675], [-0.019, 6.924, 8.714], [1.978, 3.456, 8.733], [7.946, 0.036, 8.867], [-2.092, 5.842, 10.464], [4.136, 2.151, 10.516], [1.933, 3.45, 11.645], [0.026, 5.03, 11.887], [3.894, 5.001, 11.99], [6.026, 0.714, 11.976], [-2.041, 3.358, 12.189], [1.974, 0.963, 12.234], [-0.036, 0.075, 13.205], [3.999, 0.074, 13.195], [0.124, 2.631, 13.799], [3.801, 2.662, 13.819], [1.966, 5.379, 14.118], [-2.038, 5.344, 14.141], [5.998, 1.14, 14.432], [1.982, 0.933, 14.672], [-0.035, 4.537, 15.792], [3.976, 4.556, 15.823], [-0.134, 0.314, 16.11], [4.08, 0.303, 16.094], [5.994, 3.024, 16.512], [1.983, 2.975, 16.534], [1.97, 5.651, 16.961], [-2.027, 5.798, 16.832], [3.997, 2.28, 18.113], [-0.051, 2.269, 18.118], [-0.084, 4.986, 18.486], [4.013, 4.995, 18.481], [5.987, 0.726, 18.934], [1.992, 0.741, 18.901], [1.97, 3.475, 19.264], [5.983, 3.435, 19.318], [-0.048, 6.959, 20.492], [3.982, 6.978, 20.478], [-0.037, 2.726, 20.86], [3.959, 2.723, 20.861], [1.982, 5.431, 21.28], [-2.047, 5.435, 21.295], [1.964, 1.189, 21.629], [5.979, 1.182, 21.631]]}}, {"contact_face": "(010)", "contact_strains_percent": [6.3, -0.6], "area_angstrom2": 55.8, "formula": "Ge56Ni16Zr24", "electron_barrier_eV": 0.18, "hole_barrier_eV": 0.47, "interface_energy_J_per_m2": -0.43, "rough_electron_barriers_at_the_semiconductors_upper_and_lower_faces_from_the_field_in_its_middle_eV": [0.56, -0.19], "depth_of_the_deepest_atom_whose_bonding_differs_from_the_bulks_angstrom": 4.1, "k_mesh": [4, 4, 1], "largest_force_eV_per_angstrom": 0.085, "relaxation_settled": true, "thickest_mixed_layer_angstrom": 1.6, "contact_atoms": 40, "contact_atoms_over_3.6_angstrom_from_the_semiconductors": 20, "structure_from_the_learned_potential": {"lattice_angstrom": [[8.027, 0.0, 0.0], [-4.013, 6.951, 0.0], [3.161, -1.469, 34.98]], "species": ["Ni", "Ni", "Ni", "Ni", "Zr", "Zr", "Zr", "Zr", "Ge", "Ge", "Ge", "Ge", "Zr", "Zr", "Zr", "Zr", "Ge", "Ge", "Ge", "Ge", "Ge", "Ge", "Ge", "Ge", "Ge", "Ge", "Ge", "Ge", "Ge", "Ge", "Ge", "Ge", "Ge", "Ge", "Ge", "Ge", "Ge", "Ge", "Ge", "Ge", "Ge", "Ge", "Ge", "Ge", "Ge", "Ge", "Ge", "Ge", "Ge", "Ge", "Ge", "Ge", "Ge", "Ge", "Ge", "Ge", "Ge", "Ge", "Ge", "Ge", "Ge", "Ge", "Ge", "Ge", "Ge", "Ge", "Ge", "Ge", "Zr", "Zr", "Zr", "Zr", "Zr", "Zr", "Zr", "Zr", "Ni", "Ni", "Ni", "Ni", "Ni", "Ni", "Ni", "Ni", "Zr", "Zr", "Zr", "Zr", "Zr", "Zr", "Zr", "Zr", "Ni", "Ni", "Ni", "Ni"], "cartesian_positions_angstrom": [[3.892, 2.162, -14.574], [-0.121, 2.162, -14.574], [3.876, 5.562, -14.014], [-0.138, 5.562, -14.015], [1.888, 0.551, -13.847], [5.901, 0.551, -13.848], [5.925, 3.771, -13.559], [1.912, 3.771, -13.559], [3.96, 2.137, -12.233], [-0.053, 2.137, -12.233], [2.072, 5.829, -11.798], [-1.941, 5.828, -11.798], [0.024, 4.383, -10.613], [4.038, 4.383, -10.612], [5.981, 1.313, -10.534], [1.968, 1.313, -10.534], [4.004, 0.004, -8.884], [8.017, 0.004, -8.884], [-1.995, 3.477, -8.715], [2.018, 3.477, -8.715], [4.021, 4.699, -7.781], [0.008, 4.699, -7.78], [6.015, 1.128, -7.758], [2.002, 1.128, -7.758], [2.007, 1.158, -5.325], [0.0, 4.634, -5.325], [6.02, 1.158, -5.325], [4.013, 4.634, -5.325], [4.013, 2.317, -4.506], [2.007, 5.793, -4.506], [0.0, 2.317, -4.506], [-2.007, 5.793, -4.506], [4.013, 2.317, -2.048], [2.007, 5.793, -2.048], [0.0, 2.317, -2.048], [-2.007, 5.793, -2.048], [-2.007, 3.476, -1.229], [-4.013, 6.951, -1.229], [2.007, 3.476, -1.229], [0.0, 6.951, -1.229], [6.02, 3.476, 1.229], [4.013, 6.951, 1.229], [2.007, 3.476, 1.229], [0.0, 6.951, 1.229], [0.0, 4.634, 2.048], [2.007, 1.158, 2.048], [4.013, 4.634, 2.048], [6.02, 1.158, 2.048], [0.0, 4.634, 4.506], [2.007, 1.158, 4.506], [4.013, 4.634, 4.506], [6.02, 1.158, 4.506], [2.007, 5.793, 5.325], [4.013, 2.317, 5.325], [-2.007, 5.793, 5.325], [0.0, 2.317, 5.325], [-2.001, 5.77, 7.8], [2.011, 5.768, 7.801], [4.005, 2.295, 7.796], [-0.006, 2.297, 7.796], [6.024, 3.455, 8.691], [2.013, 3.456, 8.691], [-0.009, -0.016, 8.685], [4.005, -0.016, 8.685], [-0.982, 4.309, 10.912], [3.027, 0.835, 10.913], [7.04, 0.835, 10.913], [3.031, 4.309, 10.912], [1.05, 2.572, 11.507], [5.064, 2.572, 11.507], [0.994, 6.045, 11.51], [-3.019, 6.045, 11.51], [3.021, 4.227, 13.725], [-0.992, 4.227, 13.725], [3.04, 0.755, 13.73], [7.054, 0.755, 13.729], [1.029, 2.498, 14.221], [5.043, 2.498, 14.221], [-2.991, 5.953, 14.218], [1.023, 5.953, 14.218], [-0.979, 2.498, 15.854], [3.034, 2.498, 15.854], [-0.985, 5.92, 15.846], [3.028, 5.92, 15.846], [1.024, 4.183, 16.407], [5.038, 4.183, 16.407], [5.041, 0.729, 16.371], [1.027, 0.729, 16.371], [-0.978, 2.515, 18.608], [3.036, 2.515, 18.608], [-0.98, 5.864, 18.52], [3.033, 5.864, 18.519], [1.016, 4.134, 19.273], [5.029, 4.134, 19.273], [5.047, 0.772, 19.008], [1.034, 0.772, 19.008]]}, "structure_relaxed_in_r2scan": {"lattice_angstrom": [[8.027, 0.0, 0.0], [-4.013, 6.951, 0.0], [3.218, -1.462, 34.981]], "species": ["Ni", "Ni", "Ni", "Ni", "Zr", "Zr", "Zr", "Zr", "Ge", "Ge", "Ge", "Ge", "Zr", "Zr", "Zr", "Zr", "Ge", "Ge", "Ge", "Ge", "Ge", "Ge", "Ge", "Ge", "Ge", "Ge", "Ge", "Ge", "Ge", "Ge", "Ge", "Ge", "Ge", "Ge", "Ge", "Ge", "Ge", "Ge", "Ge", "Ge", "Ge", "Ge", "Ge", "Ge", "Ge", "Ge", "Ge", "Ge", "Ge", "Ge", "Ge", "Ge", "Ge", "Ge", "Ge", "Ge", "Ge", "Ge", "Ge", "Ge", "Ge", "Ge", "Ge", "Ge", "Ge", "Ge", "Ge", "Ge", "Zr", "Zr", "Zr", "Zr", "Zr", "Zr", "Zr", "Zr", "Ni", "Ni", "Ni", "Ni", "Ni", "Ni", "Ni", "Ni", "Zr", "Zr", "Zr", "Zr", "Zr", "Zr", "Zr", "Zr", "Ni", "Ni", "Ni", "Ni"], "cartesian_positions_angstrom": [[3.827, 2.184, -14.568], [-0.187, 2.184, -14.568], [3.801, 5.577, -14.016], [-0.212, 5.578, -14.016], [1.803, 0.546, -13.854], [5.816, 0.546, -13.854], [5.865, 3.756, -13.593], [1.852, 3.756, -13.593], [3.917, 2.179, -12.227], [-0.096, 2.179, -12.227], [2.16, 5.819, -11.834], [-1.854, 5.819, -11.834], [0.075, 4.421, -10.636], [4.088, 4.42, -10.636], [5.932, 1.314, -10.58], [1.919, 1.313, -10.58], [4.048, 0.006, -8.833], [8.061, 0.006, -8.833], [-1.944, 3.443, -8.721], [2.07, 3.443, -8.721], [4.075, 4.681, -7.772], [0.062, 4.681, -7.772], [6.054, 1.115, -7.751], [2.041, 1.115, -7.751], [2.007, 1.158, -5.325], [0.0, 4.634, -5.325], [6.02, 1.158, -5.325], [4.013, 4.634, -5.325], [4.013, 2.317, -4.506], [2.007, 5.793, -4.506], [0.0, 2.317, -4.506], [-2.007, 5.793, -4.506], [4.013, 2.317, -2.048], [2.007, 5.793, -2.048], [0.0, 2.317, -2.048], [-2.007, 5.793, -2.048], [-2.007, 3.476, -1.229], [-4.013, 6.951, -1.229], [2.007, 3.476, -1.229], [0.0, 6.951, -1.229], [6.02, 3.476, 1.229], [4.013, 6.951, 1.229], [2.007, 3.476, 1.229], [0.0, 6.951, 1.229], [0.0, 4.634, 2.048], [2.007, 1.158, 2.048], [4.013, 4.634, 2.048], [6.02, 1.158, 2.048], [0.0, 4.634, 4.506], [2.007, 1.158, 4.506], [4.013, 4.634, 4.506], [6.02, 1.158, 4.506], [2.007, 5.793, 5.325], [4.013, 2.317, 5.325], [-2.007, 5.793, 5.325], [0.0, 2.317, 5.325], [-2.005, 5.801, 7.798], [2.009, 5.801, 7.798], [4.012, 2.322, 7.789], [-0.002, 2.322, 7.789], [6.038, 3.497, 8.69], [2.025, 3.497, 8.69], [-0.028, 0.025, 8.689], [3.986, 0.025, 8.689], [-0.971, 4.255, 10.95], [3.009, 0.752, 10.959], [7.022, 0.752, 10.959], [3.043, 4.255, 10.95], [1.042, 2.516, 11.446], [5.055, 2.516, 11.446], [0.995, 5.978, 11.529], [-3.019, 5.978, 11.529], [3.035, 4.182, 13.717], [-0.978, 4.182, 13.717], [3.032, 0.715, 13.746], [7.045, 0.715, 13.746], [1.021, 2.469, 14.238], [5.034, 2.469, 14.238], [-2.992, 5.912, 14.272], [1.021, 5.912, 14.272], [-0.986, 2.482, 15.827], [3.027, 2.482, 15.827], [-0.985, 5.863, 15.858], [3.028, 5.863, 15.858], [1.029, 4.152, 16.448], [5.042, 4.152, 16.448], [5.034, 0.718, 16.38], [1.021, 0.718, 16.38], [-0.985, 2.502, 18.579], [3.028, 2.502, 18.579], [-0.985, 5.858, 18.539], [3.028, 5.857, 18.539], [1.003, 4.131, 19.268], [5.017, 4.131, 19.268], [5.036, 0.775, 18.996], [1.022, 0.775, 18.996]]}}], "notes_on_the_results": {"notes": ["at electron barriers under 0.28 eV the Fermi level is inside r²SCAN's own conduction band, whose electrons may hold the barrier up", "at hole barriers under 0.02 eV the Fermi level is inside r²SCAN's own valence band, whose holes may hold the barrier up", "in all of its cells the two crystals have mixed, so the interface isn't abrupt: the barrier there is that of the mixed layer found, and not of the contact's own crystal and face, and the interface energy includes the heat of that reaction, as far as this thin cell and short search let it go", "the search could add or remove atoms at the chemical potentials given, as if from a reservoir, and the interface energy includes what that gained; had the two crystals been their only source, with pure elements left over, the same cells would give −0.03 J/m², or less if those elements reacted in turn"]}, "run_times": ["structure search with the learned potential PET-MAD, 6 runs (96 to 145 atoms): 447 to 686 s each on 16 vCPUs (AMD EPYC).", "r²SCAN relaxation in our DFT code, 4 runs (96 to 114 atoms): 76 to 184 s each on 16 vCPUs (AMD EPYC).", "r²SCAN single point in our DFT code (114 atoms): 954 s on 16 vCPUs (AMD EPYC).", "r²SCAN single point in our DFT code, 3 runs (96 to 106 atoms): 116 to 322 s each on 16 vCPUs (AMD EPYC)."]}